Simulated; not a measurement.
{"formula": "PmAsO4", "space_group": "I4_1/amd", "property": "band gap", "method": {"name": "HSE06, without phonons or spin–orbit coupling", "program": "our DFT code"}, "notes": ["Real 4f levels can lie within the gap, and absorb light below it.", "The remaining notes are on the crystal's structure and ground state.", "Pm is calculated as trivalent, with its 4f electrons held in the core, so their moment and levels are left out. Its PAW file is pslibrary's, regenerated with an added f projector that was set by agreement with VASP."], "values": {"band_gap_eV": 6.08, "gap_type": "direct", "valence_top_at": "Γ", "conduction_bottom_at": "Γ", "least_direct_gap_eV": 6.08}, "structure": {"origin_choice": 2, "cell": {"a": 7.247, "c": 6.421}, "sites": [["Pm", "4a", 0, 0.75, 0.125], ["As", "4b", 0, 0.25, 0.375], ["O", "16h", 0, 0.0713, 0.2061]], "relaxed_in": "r²SCAN", "starting_structure": "a guess, made by putting other elements into another crystal's structure, and relaxing or resizing it with learned potentials"}, "ground_state": {"method": "r²SCAN", "program": "our DFT code", "energy_above_hull_meV_per_atom": 0, "band_gap_eV": 4.86, "magnetic_order_without_4f_moments": "none"}, "notes_on_the_results": {"on_the_method": {"known_error": "In our tests on 19 crystals other than halides to which it gave over 6 eV, HSE06 missed the measured gap, mostly an edge of absorption, by 0.65 eV on average, and was usually too narrow."}}, "run_times": {"this_property": ["Our DFT code, HSE06 single point with band energies (12 atoms, 3×3×3 k-mesh, bands at 7 k-points): 36 s on 16 vCPUs (Intel Xeon)."]}}